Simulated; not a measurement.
{"material": "amorphous Ta₅₄Si₃₀Al₈La₈ oxide", "nominal_atomic_percent": {"Al": 2.51, "La": 2.51, "O": 68.65, "Si": 9.4, "Ta": 16.93}, "how_its_cells_were_made": "The learned potential PET-MAD-S 1.6 cooled 6 melts of about 100 atoms (starting temperature 3800 to 4500 K) at 85 to 99 K/ps, with its pressure corrected to DFT's, to 45% of their starting temperature, and then to 300 K in a few ps. VASP, in r²SCAN+rVV10 without spin, then relaxed each glass's atoms and volume at 0 K. Springs kept the hot anions from pairing. So fast a quench leaves more disorder than a real glass has, and the composition may really crystallise or unmix.", "cell": "Number 5 of 5. One cell's values scatter about the glass's.", "atoms_in_the_cell": {"Al": 3, "La": 2, "O": 70, "Si": 10, "Ta": 17}, "structure": {"method": "A learned potential's quench, last relaxed in r²SCAN+rVV10 by our DFT code.", "cubic_cell_side_angstrom": 11.508, "positions_angstrom": {"Al": [[5.87, 4.95, 11.49], [9.84, 8.5, 8.75], [11.49, 7.95, 3.06]], "La": [[6.64, 10.97, 9.37], [10.98, 2.09, 4.18]], "O": [[9.11, 0.1, 1.83], [1.41, 9.85, 10.93], [5.3, 10.04, 1.97], [0.34, 6.2, 2.89], [5.19, 10.91, 4.53], [5.38, 3.78, 10.38], [5.92, 4.17, 1.57], [7.55, 8.84, 1.64], [5.58, 3.22, 4.27], [5.86, 8.57, 11.12], [0.91, 8.81, 1.91], [11.42, 3.53, 8.72], [6.9, 10.96, 0.15], [4.53, 4.96, 5.82], [2.44, 1.66, 11.5], [10.33, 2.18, 6.67], [2.25, 4.78, 4.22], [8.94, 0.72, 8.34], [4.85, 9.3, 8.89], [9.24, 10.0, 9.49], [0.69, 5.9, 9.52], [9.24, 7.07, 0.7], [2.66, 10.96, 8.69], [0.85, 3.54, 6.13], [3.38, 3.24, 1.96], [9.66, 6.69, 5.11], [7.36, 5.45, 5.4], [9.73, 8.55, 7.0], [7.47, 10.41, 3.68], [9.85, 8.44, 2.83], [3.07, 6.05, 2.11], [2.41, 5.51, 7.35], [7.47, 2.53, 6.02], [7.43, 8.12, 5.18], [7.98, 6.62, 3.06], [2.69, 9.61, 4.09], [2.35, 8.65, 7.11], [6.41, 1.61, 9.27], [1.03, 3.05, 2.58], [2.83, 11.11, 6.15], [5.93, 3.75, 7.75], [5.27, 7.5, 1.97], [7.25, 5.85, 11.08], [2.91, 7.47, 9.37], [9.74, 5.01, 10.74], [1.05, 4.86, 0.47], [3.17, 8.35, 0.68], [5.16, 9.01, 6.15], [0.65, 0.09, 4.54], [6.33, 1.34, 2.15], [7.46, 10.98, 6.57], [4.51, 6.2, 11.4], [0.3, 0.77, 1.74], [9.29, 0.67, 4.86], [3.69, 1.06, 2.99], [9.72, 2.65, 2.22], [4.8, 0.04, 7.53], [0.16, 8.5, 8.95], [5.63, 6.59, 8.67], [9.22, 0.84, 10.89], [2.61, 10.82, 1.58], [3.35, 2.48, 6.09], [0.4, 10.44, 7.14], [0.08, 8.54, 4.86], [9.03, 7.23, 9.55], [11.19, 2.66, 11.26], [1.31, 1.56, 7.7], [11.32, 0.14, 9.55], [3.94, 2.35, 8.75], [0.17, 6.8, 6.79]], "Si": [[3.92, 7.01, 1.21], [10.61, 7.68, 5.98], [5.48, 2.88, 9.09], [1.94, 9.46, 0.9], [8.75, 6.33, 10.84], [8.09, 6.73, 4.68], [0.2, 2.71, 7.38], [8.69, 7.71, 2.06], [9.7, 0.06, 9.58], [5.98, 8.74, 1.2]], "Ta": [[1.55, 4.92, 2.32], [2.15, 1.54, 1.68], [3.92, 9.77, 7.29], [8.61, 1.16, 6.46], [1.24, 10.19, 5.48], [2.71, 4.31, 5.91], [6.18, 4.08, 5.92], [5.15, 2.82, 2.52], [1.48, 6.93, 8.2], [0.97, 10.27, 9.09], [3.19, 1.2, 7.5], [6.7, 9.87, 5.27], [4.75, 7.54, 9.81], [10.26, 1.49, 0.94], [11.44, 4.37, 10.47], [7.34, 11.25, 1.9], [3.91, 10.69, 3.2]]}}, "density": {"method": "The volume that VASP's r²SCAN+rVV10 gave after the learned potential's quench.", "known_error": "It was 4% from the measured density (root mean square) in 45 oxide glasses and dense films.", "g_per_cm3": 5.27}, "thermal_conductivity": {"method": "Calculated by the harmonic theory of Allen and Feldman, in r²SCAN+rVV10 without spin, by our plane-wave PAW DFT code. That relaxed the cell's atoms again at its volume, to 0.003 eV/Å, and found its force constants by perturbation theory, at 500 eV and Γ. They were interpolated to 4×4×4 wavevectors, with the long-ranged forces of the Born charges. A mode's diffusivity sums its couplings to the others by the heat flux, and we gave that sum's delta function a Gaussian's standard deviation of 1.2 meV, which is four spacings of the lower half of the modes. The modes have Bose–Einstein statistics, and the structure is frozen at every temperature. Anharmonicity, the long free paths of sound waves, any electrons' heat and a film's interfaces are left out.", "known_error": "It usually reads low, and it failed its check on films. For about 55 bulk oxide glasses at room temperature, it gave a median 0.8 of the measured value, and 0.65 to 1.1 for eight in ten. About a quarter of those were measured as diffusivities, which we multiplied by our own heat capacities. For 19 oxide and nitride films the median was 0.8 too, but that range was 0.5 to 1.6, and it predicted the changes between one laboratory's films no better than assuming none. In–Zn and In–Ga–Zn oxides read 0.45 to 0.75, and no oxide of Hf or Zr could be checked. Other temperatures are nearly unchecked, and the cold values can be much lower still, as Si₃N₄'s was at 100 K.", "at_300_k_w_per_m_k": 0.639, "along_x_y_and_z_at_300_k_w_per_m_k": [0.645, 0.592, 0.682], "by_temperature_w_per_m_k": {"100 K": 0.355, "150 K": 0.467, "200 K": 0.542, "250 K": 0.597, "300 K": 0.639, "400 K": 0.698, "500 K": 0.734, "600 K": 0.757}}, "dielectric_response": {"method": "Perturbation theory in r²SCAN+rVV10 by our DFT code, on a shifted 2×2×2 mesh, with the ions' part from the harmonic modes at Γ. One soft mode can dominate that part in a cell.", "known_error": "These weren't themselves checked against measurements. In 356 oxide cells both constants were a median 2% above those of a method in VASP, whose static constant erred by about 25% against measured oxides. That one was 1.6 to 1.8 times too high for five of nine films with much La or Zr, and only 0.4 to 0.6 of the four highest measured constants, those of Nb₂O₅, SrTa₂O₆, LaLuO₃ and a bismuth borate.", "electronic_dielectric_constant": 3.24, "static_dielectric_constant": 10.5, "mean_born_charges_e": {"Al": 3.09, "La": 4.25, "O": -2.11, "Si": 3.72, "Ta": 5.45}}, "notes_on_the_results": {"remarks": ["One melt gave no relaxation. The relaxation stalled."]}, "run_times": ["r²SCAN+rVV10 relaxation, perturbation theory with a field and Allen–Feldman sums in our DFT code (102 atoms): 566 s on 16 vCPUs (AMD EPYC)."]}